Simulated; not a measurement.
{"defect": "interstitial H", "place": "1.6 Å into the amorphous SiO₂ from interface 1, β-Ga₂O₃(-201) under amorphous SiO₂", "stack": "amorphous SiO₂ on β-Ga₂O₃(-201)", "series": ["interstitial H in a stack of amorphous SiO₂ on β-Ga₂O₃(-201), by its depth at interface 1, β-Ga₂O₃(-201) under amorphous SiO₂"], "model": "The clean cell has 249 atoms and is 10.6 × 10.6 Å in the plane. It repeats 14 Å of β-Ga₂O₃ and 13 Å of amorphous SiO₂, with no vacuum. The periodic stack has 14 Å of β-Ga₂O₃(-201), at its own lattice, and 13 Å of amorphous SiO₂, with two abrupt interfaces and no hydrogen. The glass was melted and quenched between the crystal's faces, with springs to keep the crystal whole, on the learned potential NEP89, and then annealed on the learned potential PET-MAD, while a restraint kept the layers from polarising along the normal. This one was chosen from 8 that r²SCAN relaxed, by their energies, gaps, built-in fields and odd coordinations. r²SCAN aged it by keeping whichever of 210 local disturbances lowered it, and relaxed its atoms and its period. In r²SCAN its highest filled orbital is a tail state, mostly on one O atom. It is one model of many possible local structures. In HSE06 the clean stack has filled states on O up to 0.4 eV over the crystal's valence edge, which can take a hole from a defect.", "method": "Plane-wave PAW DFT in our DFT code, with waves that fade out about a cutoff of 510 eV and end at 561, the one k-point (¼, ¼, ¼) and 0.01 eV of Gaussian smearing. The meta-GGA r²SCAN and the screened hybrid HSE06 each relaxed all the atoms, at a fixed lattice. The learned potential PET-MAD, which knows no charge, relaxed 76 starts near this site and proposed 31 forms. Rough neutral single points, and then the relaxed states' orbitals, suggested which charges could be stable with the Fermi level between about -0.8 and 5.8 eV on HSE06's scale below. No charge past ±4 was tried, nor past ±2 in a cell that differs from the clean one only by an O atom or an added H. r²SCAN relaxed the likeliest forms, and some that were built by rule, with the charge +1, 0 or −1. In each charge that it held, it also relaxed any new form among the lowest two that another learned potential found from those forms and 32 or more distortions. That search had two rounds, whose starts and forms are counted together, repeats included. The second had more and other distortions, and handed up to twice as many forms to r²SCAN. HSE06 relaxed the lowest of them and further starts, with the charge +1, 0 or −1. Each charge's lowest state was then solved again, in every functional, with a free spin and a search for lower electronic states. A charge counts only if it stays at the defect. Its periodic images are removed by this study's own solution of Komsa and Pasquarello's model, with a Gaussian charge and a fitted dipole between layers of calculated permittivity, lined up at the far atoms. As a check, HSE06 relaxed each state again in a cell of twice the area, without that search. A layer's band edges are calculated apart, in the same functional on a k-mesh, and lined up by the potential at its inner atoms. They are the bulk material's, and lack a thin layer's confinement, though a monolayer's are those of the lone sheet. A crystal's have r²SCAN's shift from spin–orbit coupling, which nothing else has, and a glass's lie in the tails of its bands. No energy has vibrations or temperature.", "known_errors": "Against 10 measured levels of dangling bonds at Si and SiC under SiO₂, HSE06 was 0.58 eV off on average (28% of the gap). That failed our check, as it did no better between like cases than predicting no change. On Si its +1/0 levels were on average 0.31 eV too low (28%), and its 0/−1 levels 0.13 eV too high (12%). On SiC those of a C adatom over a second-layer C, which may not be the measured centre, were 2.01 eV too high (62%). Against 46 measured levels of main-group defects in bulk crystals, placed in the middle of such stacks' channels, HSE06 gave a value for 43, and was 0.13 eV off on average (7% of the gap). That missed our marks, but beat predicting no change between like cases. Against 24 measured levels of transition metals placed likewise, HSE06 was 0.18 eV off on average (13% of the gap). That passed our check. Against 9 measured levels in insulators, which are less surely assigned, HSE06 gave a value for 7, and was 0.54 eV off on average (8% of the insulator's calculated gap), mostly too low. That missed our marks, but beat predicting no change between like cases. Against 36 measured valence offsets at insulators, HSE06 was 0.73 eV off on average (36% of their size), mostly too low. That missed our marks, but beat predicting no change between like cases. HSE06's isotropic hyperfine couplings were a median of 22% from 9 measured ones. That missed our marks, but beat predicting no change between like cases. This stack's HSE06 barrier for holes from β-Ga₂O₃ into amorphous SiO₂, as a mean over its interfaces, is 0.39 eV (39%) under the median of 3 laboratories' measurements, which span 0.8 eV. A 4×4 k-mesh moved r²SCAN's formation energies of seven defects by up to 0.03 eV (about 1%) in a stack on Si that is 12 Å wide, and a Si vacancy's by 0.18 eV (about 5%) in one of 11 Å. The search for forms had one round unless the method says two, and it can miss a lower one, above all in a glass. After one round, a harder search put some charge over 0.1 eV lower in r²SCAN in 18 of 70 random defects, by 0.55 eV on average (19% of those formation energies) and up to 1.3. After two, a third round did so in 8 of 50 others, by 0.47 eV on average (23% of those formation energies) and up to 1.0. A state with fewer than two unpaired electrons had our DFT code's light search for lower electronic states, and its standard one lowered none of 180 such states. In 139 defects, VASP's r²SCAN levels on the same structures differed by 0.02 eV on average (0.8% of the first layer's HSE06 gap).", "notes": ["In HSE06's charge 0 the H is no atom or hydride, but still a proton on an anion, and each electron beyond charge +1 lies on the stack's own atoms beside it.", "The defect may have further levels in its own layer's wider gap, since a charge whose orbital lies in the bands of β-Ga₂O₃ can't be kept on it here.", "At a level outside the gap of β-Ga₂O₃, one of the two charges would in time give its carrier to those bands. It stays at the defect here, since this thin cell's gap is wider or its own atoms hold it."], "conventions": "Edges, levels and orbitals count from each functional's own valence edge of β-Ga₂O₃, where that layer comes nearest to the defect. A formation energy has the Fermi level there, and exchanges atoms with H₂ molecules. Atoms keep their numbers in the clean stack. The near atoms' places count from the defect's centre, with z across the layers. Each is at its periodic image nearest that, so a bond may cross the cell's edge. An IAO charge is an atom's charge in our DFT code's intrinsic atomic orbitals. A distortion includes any shift of whole layers against each other, which so small a cell can exaggerate.", "band_edges_eV": {"HSE06": {"β-Ga₂O₃": {"valence": 0.0, "conduction": 4.19}, "amorphous SiO₂": {"valence": -0.82, "conduction": 6.66}}, "HISS": {"β-Ga₂O₃": {"valence": 0.0, "conduction": 5.35}, "amorphous SiO₂": {"valence": -0.85, "conduction": 7.69}}, "TASK": {"β-Ga₂O₃": {"valence": 0.0, "conduction": 4.22}, "amorphous SiO₂": {"valence": -0.91, "conduction": 7.59}}, "r²SCAN": {"β-Ga₂O₃": {"valence": 0.0, "conduction": 3.02}, "amorphous SiO₂": {"valence": -0.82, "conduction": 5.54}}, "G₀W₀ from HSE06, in the bulk crystal, on HSE06's scale, with no like correction to the defect's levels": {"known_error": "G₀W₀'s edges aren't shown to be better than the hybrids'. It has no vertex terms or vibrations, its gap of Si is 1.41 eV, or 26% over the 1.12 measured at room temperature, and a start from r²SCAN made seven crystals' gaps 6 to 15% narrower.", "β-Ga₂O₃": {"valence": -1.09, "conduction": 4.38}}}, "lowest held charges as the Fermi level rises through the gap of β-Ga₂O₃": {"HSE06": ["+1", "−1"], "HISS": ["+1", "−1"], "TASK": ["+1", "−1"], "r²SCAN": ["+1"]}, "charge_transition_levels": [{"charges": "+1/0", "eV": {"HSE06": 4.53, "HISS": 5.25, "TASK": 3.79, "r²SCAN": 3.52}, "against β-Ga₂O₃": {"over the conduction edge": ["HSE06", "r²SCAN"], "in the gap": ["HISS", "TASK"]}, "in_HSE06": {"both_charges_can_be_the_lowest": false, "mass_weighted_distortion_angstrom_root_u": 9.7, "note": "The two charges differ in their bonds, so the distortion and any relaxation energy include that rebonding, which may have a barrier.", "from the edges of β-Ga₂O₃, eV": {"over_valence": 4.53, "under_conduction": -0.34}, "from the edges of amorphous SiO₂, eV": {"over_valence": 5.35, "under_conduction": 2.13}, "at the fixed atoms of charge 0": {"vertical_level_eV": 2.5, "relaxation_energy_eV": 2.02}, "eV in a cell of twice the area": 4.5}}, {"charges": "+1/−1", "eV": {"HSE06": 4.03, "HISS": 4.71, "TASK": 3.3, "r²SCAN": 3.07}, "against β-Ga₂O₃": {"in the gap": ["HSE06", "HISS", "TASK"], "over the conduction edge": ["r²SCAN"]}, "in_HSE06": {"both_charges_can_be_the_lowest": true, "mass_weighted_distortion_angstrom_root_u": 10.5, "note": "The two charges differ in their bonds, so the distortion and any relaxation energy include that rebonding, which may have a barrier.", "from the edges of β-Ga₂O₃, eV": {"over_valence": 4.03, "under_conduction": 0.17}, "from the edges of amorphous SiO₂, eV": {"over_valence": 4.84, "under_conduction": 2.63}, "eV in a cell of twice the area": 4.01}}, {"charges": "0/−1", "eV": {"HSE06": 3.53, "HISS": 4.16, "TASK": 2.81, "r²SCAN": 2.61}, "against β-Ga₂O₃": {"in the gap": ["HSE06", "HISS", "TASK", "r²SCAN"]}, "in_HSE06": {"both_charges_can_be_the_lowest": false, "that without the shift of the whole β-Ga₂O₃ against the rest": 4.5, "note": "The two charges differ in their bonds, so the distortion and any relaxation energy include that rebonding, which may have a barrier.", "from the edges of β-Ga₂O₃, eV": {"over_valence": 3.53, "under_conduction": 0.67}, "from the edges of amorphous SiO₂, eV": {"over_valence": 4.34, "under_conduction": 3.13}, "at the fixed atoms of charge −1": {"vertical_level_eV": 0.7, "relaxation_energy_eV": 2.83}, "eV in a cell of twice the area": 3.52}}], "U = E(q+1) + E(q−1) − 2E(q), in eV, by q": {"0": {"HSE06": -1.0, "HISS": -1.09, "TASK": -0.98, "r²SCAN": -0.91}}, "charge_states": [{"charge": "+1", "formation_energy_eV": {"HSE06": -3.81, "HISS": -4.55, "r²SCAN": -2.83}, "in_HSE06": {"net_spin_moment_mu_B": 0, "atoms": [{"atom": "H250", "bonds_angstrom": {"O185": 0.979}, "iao_charge": 0.41}, {"atom": "Ga57", "bonds_angstrom": {"O145": 1.789, "O132": 1.794, "O144": 1.809, "O103": 2.035}, "bond_angles_degrees": [87.1, 89.4, 115.3, 116.4, 118.4, 121.5], "iao_charge": 1.17, "iao_charge_in_the_clean_stack": 1.19}, {"atom": "O185", "bonds_angstrom": {"H250": 0.979, "Si152": 1.656, "Ga58": 2.247}, "bond_angles_degrees": [107.6, 115.5, 124.8], "iao_charge": -0.78, "iao_charge_in_the_clean_stack": -0.83}], "new_bonds_angstrom": {"Ga57–O103": 2.04, "O185–H250": 0.98}, "broken_bonds_angstrom": {"Ga57–O185": 3.01}, "largest_move_of_a_host_atom_angstrom": {"within 5 Å": 0.85, "beyond": 0.4}, "included_correction_for_periodic_images_eV": 0.01, "near_atoms_angstrom": {"H250": [-0.03, 0.13, -0.07], "O185": [0.09, -0.15, -1.0], "O198": [-0.9, 0.71, 1.36], "Si152": [1.21, -1.35, -1.24], "O203": [-2.48, -0.48, -0.32], "O246": [2.53, -0.62, -0.63], "Si171": [-2.47, 0.28, 1.05], "Ga58": [-1.92, -0.07, -2.0], "O235": [0.64, -2.68, -0.52], "Si169": [-0.54, 2.0, 2.31], "O205": [-0.11, 3.14, 1.22], "O145": [-1.65, 1.69, -2.43], "O138": [-0.91, -1.2, -3.07], "O132": [1.3, 0.94, -3.15], "O232": [-0.81, -1.62, 3.1], "Ga57": [0.01, 2.16, -2.93], "O129": [1.68, -1.8, -2.77], "O144": [0.54, 3.8, -2.39], "O103": [-0.77, 3.06, -4.58]}}, "change of HSE06's formation energy in a cell of twice the area, eV": 0.05, "higher_forms_without_the_electronic_search": {"HSE06": [{"eV_higher": 0.22, "net_spin_moment_mu_B": 0, "new_bonds_angstrom": {"O185–H250": 0.99}, "broken_bonds_angstrom": {"Ga58–O185": 2.49}}], "r²SCAN": [{"eV_higher": 0.18, "net_spin_moment_mu_B": 0, "new_bonds_angstrom": {"O185–H250": 1.0}, "broken_bonds_angstrom": {"Ga58–O185": 2.51}}, {"eV_higher": 0.62, "net_spin_moment_mu_B": 0, "new_bonds_angstrom": {"O138–Si152": 1.69, "O185–H250": 0.96}, "broken_bonds_angstrom": {"Ga46–O124": 2.54, "Ga53–O138": 2.64, "Si152–O185": 3.18}}, {"eV_higher": 0.79, "net_spin_moment_mu_B": 0, "new_bonds_angstrom": {"Ga50–O129": 2.16, "Ga58–O121": 1.93, "O138–Si152": 1.79, "O185–H250": 0.97}, "broken_bonds_angstrom": {"Ga58–O138": 3.71, "Ga58–O185": 3.37}}, {"eV_higher": 0.86, "net_spin_moment_mu_B": 0, "new_bonds_angstrom": {"O138–Si152": 1.69, "O246–H250": 0.98}, "broken_bonds_angstrom": {"Ga52–O138": 2.57, "Ga58–O185": 2.52, "Si152–O246": 2.81}}]}}, {"charge": "0", "formation_energy_eV": {"HSE06": 0.72, "HISS": 0.7, "r²SCAN": 0.69}, "in_HSE06": {"net_spin_moment_mu_B": 1, "atoms": [{"atom": "H250", "bonds_angstrom": {"O185": 0.975}, "iao_charge": 0.4}, {"atom": "Ga57", "bonds_angstrom": {"O145": 1.88, "O144": 1.882, "O132": 1.899}, "bond_angles_degrees": [102.2, 102.7, 103.1], "iao_charge": 0.78, "iao_charge_in_the_clean_stack": 1.19}, {"atom": "O185", "bonds_angstrom": {"H250": 0.975, "Si152": 1.646}, "bond_angles_degrees": [116.9], "iao_charge": -0.78, "iao_charge_in_the_clean_stack": -0.83}], "new_bonds_angstrom": {"O185–H250": 0.97}, "broken_bonds_angstrom": {"Ga57–O185": 2.54}, "largest_move_of_a_host_atom_angstrom": {"within 5 Å": 0.51, "beyond": 0.25}, "hirshfeld_spins": {"Ga57": 0.54}, "hyperfine_couplings_MHz": [{"atom": "Ga57", "isotope": "Ga-69", "isotropic": 4780.7, "principal_values": [4690.9, 4691.8, 4959.3]}, {"atom": "O144", "isotope": "O-17", "isotropic": -109.4, "principal_values": [-127.6, -100.6, -99.9]}, {"atom": "O145", "isotope": "O-17", "isotropic": -73.7, "principal_values": [-91.8, -65.0, -64.4]}, {"atom": "O132", "isotope": "O-17", "isotropic": -62.3, "principal_values": [-76.2, -55.5, -55.3]}], "localised_orbitals": [{"eV": 3.27, "spin": "up", "filling": 1.0, "share_on_the_near_atoms": 0.76, "largest_shares": {"Ga57": 0.5, "O144": 0.08}}], "included_correction_for_periodic_images_eV": 0.0, "near_atoms_angstrom": {"H250": [0.0, 0.0, 0.0], "O185": [0.13, -0.27, -0.93], "O198": [-0.91, 0.72, 1.39], "Si152": [1.27, -1.42, -1.22], "O203": [-2.49, -0.38, -0.38], "Si171": [-2.47, 0.31, 1.03], "O246": [2.59, -0.67, -0.63], "Ga57": [0.21, 2.05, -1.96], "Ga58": [-2.0, 0.0, -2.09], "O235": [0.73, -2.77, -0.51], "Si169": [-0.53, 2.0, 2.33], "O138": [-0.94, -1.17, -3.06], "O205": [-0.1, 3.17, 1.29], "O145": [-1.53, 1.69, -2.58], "O132": [1.3, 0.97, -3.08], "O232": [-0.79, -1.57, 3.12], "O129": [1.67, -1.8, -2.77], "O144": [0.51, 3.78, -2.63]}}, "change of HSE06's formation energy in a cell of twice the area, eV": 0.02, "higher_forms_without_the_electronic_search": {"r²SCAN": [{"eV_higher": 0.92, "net_spin_moment_mu_B": 1, "new_bonds_angstrom": {"O138–Si152": 1.68, "Si182–O246": 1.69, "O185–H250": 0.97}, "broken_bonds_angstrom": {"Ga46–O124": 2.56, "Ga52–O138": 2.47, "Ga57–O185": 2.52, "Ga58–O185": 2.83, "Si152–O246": 2.88, "Si182–O220": 3.0}}, {"eV_higher": 1.02, "net_spin_moment_mu_B": 1, "new_bonds_angstrom": {"Ga57–O125": 1.96, "O185–H250": 0.97}, "broken_bonds_angstrom": {"Ga57–O132": 3.85, "Ga57–O185": 3.76}}]}}, {"charge": "−1", "formation_energy_eV": {"HSE06": 4.24, "HISS": 4.86, "r²SCAN": 3.3}, "in_HSE06": {"net_spin_moment_mu_B": 0, "atoms": [{"atom": "H250", "bonds_angstrom": {"Ga57": 1.512}, "iao_charge": -0.17}], "new_bonds_angstrom": {"Ga57–H250": 1.51}, "largest_move_of_a_host_atom_angstrom": {"within 5 Å": 0.37, "beyond": 0.18}, "localised_orbitals": [{"eV": 1.36, "spin": "both", "filling": 1.0, "share_on_the_near_atoms": 0.83, "largest_shares": {"H250": 0.31, "O185": 0.22, "O144": 0.08, "O138": 0.07}}], "included_correction_for_periodic_images_eV": 0.07, "near_atoms_angstrom": {"O185": [-0.03, -0.22, -1.2], "O198": [-0.94, 0.82, 1.46], "Si152": [1.12, -1.3, -1.27], "H250": [0.38, 2.19, -0.48], "O246": [2.45, -0.56, -0.67], "O203": [-2.57, -0.36, -0.3], "Ga58": [-1.84, -0.09, -1.97], "Si171": [-2.47, 0.38, 1.07], "Ga57": [0.19, 1.92, -1.96], "O235": [0.65, -2.69, -0.55], "Si169": [-0.56, 2.07, 2.39], "O145": [-1.53, 1.62, -2.59], "O132": [1.29, 0.98, -3.16], "O232": [-0.81, -1.51, 3.15], "O205": [-0.11, 3.3, 1.42], "O138": [-1.01, -1.22, -3.24], "O129": [1.66, -1.81, -2.8]}}, "change of HSE06's formation energy in a cell of twice the area, eV": 0.02, "higher_forms_without_the_electronic_search": {"HSE06": [{"eV_higher": 0.03, "net_spin_moment_mu_B": 0, "new_bonds_angstrom": {"Ga56–O245": 2.23, "Ga57–H250": 1.53}, "broken_bonds_angstrom": {"Ga56–O102": 2.87}}], "r²SCAN": [{"eV_higher": 0.23, "net_spin_moment_mu_B": 0, "new_bonds_angstrom": {"Ga50–O129": 1.95, "Si152–H250": 1.45}, "broken_bonds_angstrom": {"O129–Si152": 3.15}}, {"eV_higher": 0.33, "net_spin_moment_mu_B": 0, "new_bonds_angstrom": {"Ga56–O245": 1.83, "Si180–H250": 1.45}, "broken_bonds_angstrom": {"Ga56–O102": 2.95, "Si180–O245": 2.44}}, {"eV_higher": 1.08, "net_spin_moment_mu_B": 0, "new_bonds_angstrom": {"Ga57–Si181": 2.67, "O185–H250": 0.98}, "broken_bonds_angstrom": {"Ga57–O185": 2.71, "Ga58–O185": 2.52, "Ga59–O220": 2.66}}, {"eV_higher": 1.11, "net_spin_moment_mu_B": 0, "new_bonds_angstrom": {"O185–H250": 0.99}, "broken_bonds_angstrom": {"Ga57–O185": 2.86, "Ga58–O185": 2.6, "Ga59–O220": 2.7}}, {"eV_higher": 1.84, "net_spin_moment_mu_B": 0, "new_bonds_angstrom": {"Ga58–H250": 1.83, "Ga59–O203": 2.24, "Si171–H250": 1.61}}, {"eV_higher": 2.1, "net_spin_moment_mu_B": 0, "new_bonds_angstrom": {"Si169–H250": 1.53}}]}}], "agreement_of_the_functionals": {"formation_energies_of_one_sign": "3 of 3"}, "run_times": ["r²SCAN relaxation in our DFT code (249 atoms): 51 s on 16 vCPUs (AMD EPYC).", "search of the defect's forms with the learned potential PET-MAD, 2 runs (250 atoms): 343 to 453 s each on 16 vCPUs (AMD EPYC).", "r²SCAN single point with a search for lower states in our DFT code (249 atoms): 101 s on 16 vCPUs (AMD EPYC).", "r²SCAN rough single points on the proposed forms in our DFT code, 8 runs (250 atoms): 108 to 193 s each on 16 vCPUs (AMD EPYC 9755).", "r²SCAN relaxation in our DFT code, 28 runs (249 to 250 atoms): 11 to 33 s each on one H100.", "relaxations with a learned potential, and not DFT, 6 runs (250 atoms): 11 to 21 s each on one shared H100.", "r²SCAN single point with a search for lower states in our DFT code, 3 runs (250 atoms): 12 to 14 s each on one H100.", "HSE06 relaxation in our DFT code (249 atoms): 293 s on 16 vCPUs (AMD EPYC).", "HSE06 single point with a search for lower states in our DFT code (249 atoms): 37 s on one H200.", "HSE06 relaxation in our DFT code, 8 runs (250 to 499 atoms): 16 to 84 s each on one H100.", "HSE06 single point with a search for lower states in our DFT code, 5 runs (250 atoms): 36 to 135 s each on one H100.", "HISS single point with a search for lower states in our DFT code, 4 runs (249 to 250 atoms): 49 to 61 s each on one H100.", "TASK single point with a search for lower states in our DFT code, 3 runs (250 atoms): 12 to 15 s each on one H100.", "TASK single point with a search for lower states in our DFT code (249 atoms): 143 s on 16 vCPUs (AMD EPYC).", "HSE06 relaxation in our DFT code (498 atoms): 26 s on one H200."]}